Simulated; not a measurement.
{"formula": "Y2NiIrAl", "space_group": "Imm2", "property": "relaxed structure and formation energy", "method": {"name": "r²SCAN", "program": "dft", "known_error": "On alloys and other crystals with few anions or none in our tests, it missed measured formation enthalpies by 0.05 eV per atom and volumes by 1.5% on average. Its competing phases and elements may have used any of our builds. Put on one zero, their energies agreed within 0.13 meV per atom in nine of ten, but about one magnetic run in fifty ended in another state."}, "notes": ["A learned potential took the relaxation's first steps, and DFT finished it. No distortion of lower symmetry was looked for, except any that an order of spins or orbitals brings, so the crystal may be unstable against one.", "The values with spin–orbit coupling rest on a further run, with no atom moved. All the others leave it out.", "The hull is built from a list of measured and predicted phases of these elements, in the same method. Most of those were relaxed by a learned potential and then loosely by DFT, which in a few left the potential's cell as it was.", "In our tests the cohesive energies of 22 transition metals missed by 0.4 eV per atom on average, and a compound carries its elements' errors in proportion.", "The states at the Fermi level are averaged over about 0.1 eV.", "The formation energy is relative to hcp Y (ferromagnetic in r²SCAN, unlike the real metal; the moments lower that metal by about 40 meV per Y atom), ferromagnetic fcc Ni, fcc Ir and fcc Al.", "Our list of phases has no other structure of this formula, so none was compared."], "values": {"formation_energy_eV_per_atom": -0.764, "energy_above_hull_meV_per_atom": 3, "cohesive_energy_eV_per_atom": 5.49, "band_gap_eV": 0.0, "states_at_fermi_level_per_eV_per_atom": 0.74, "unenhanced_sommerfeld_coefficient_mJ_per_K2_per_mol_of_atoms": 1.73, "density_g_per_cm3": 7.78, "volume_Å3_per_atom": 19.44, "magnetic_order": "none", "formation_energy_with_spin_orbit_eV_per_atom": -0.76, "band_gap_with_spin_orbit_eV": 0.0, "states_at_fermi_level_with_spin_orbit_per_eV_per_atom": 0.73, "dimensions_of_bonding": 3, "is_polar": true, "nearest_neighbours_Å": {"Ni–Al": 2.5, "Ir–Al": 2.58, "Y–Ni": 2.9}, "neighbours": {"Y": "3 Ni (1 at 2.90 and 2 at 3.01 Å), 3 Ir (2 at 2.95 and 1 at 2.96 Å), 4 Al (2 at 3.25 and 2 at 3.28 Å) and 5 Y (1 at 3.39 and 4 at 3.56 Å)", "Ni": "2 Al at 2.50 Å, 2 Ir at 2.62 and 2.92 Å and 6 Y (2 at 2.90 and 4 at 3.01 Å)", "Ir": "2 Al at 2.58 Å, 2 Ni at 2.62 and 2.92 Å and 6 Y (4 at 2.95 and 2 at 2.96 Å)", "Al": "2 Ni at 2.50 Å, 2 Ir at 2.58 Å and 8 Y (4 at 3.25 and 4 at 3.28 Å) [icosahedron]"}, "lowest_mixture_of_other_formulas": [{"formula": "Y6Ir5Al7", "space_group": "P6_3/mcm", "share_of_atoms": 0.334, "formation_energy_eV_per_atom": -0.984, "structure_is_by_analogy": true}, {"formula": "Y3Ni6Al2", "space_group": "Im-3m", "share_of_atoms": 0.33, "formation_energy_eV_per_atom": -0.528, "structure_is_from": "the Materials Project"}, {"formula": "Y5Ir3", "space_group": "P4/ncc", "share_of_atoms": 0.286, "formation_energy_eV_per_atom": -0.832, "structure_is_from": "the Materials Project"}, {"formula": "Y2Ni2Al", "space_group": "Immm", "share_of_atoms": 0.05, "formation_energy_eV_per_atom": -0.519, "structure_is_from": "the Materials Project"}], "energy_above_that_mixture_meV_per_atom": 3}, "structure": {"cell": {"a": 4.145, "b": 8.469, "c": 5.538}, "sites": [["Y", "4d", 0, 0.2996, 0], ["Ni", "2a", 0, 0, 0.2517], ["Ir", "2a", 0, 0, 0.7241], ["Al", "2b", 0, 0.5, 0.5003]], "relaxed_in": "r²SCAN", "before_relaxation": {"source": "a calculated one from the Open Quantum Materials Database", "space_group": "Imm2", "cell": {"a": 4.163, "b": 8.541, "c": 5.585}, "sites": [["Y", "4d", 0, 0.3001, 0], ["Ni", "2a", 0, 0, 0.2546], ["Ir", "2a", 0, 0, 0.729], ["Al", "2b", 0, 0.5, 0.5019]]}}, "notes_on_the_results": {"notes": ["The relaxed crystal is itself among the listed phases, one from OQMD.", "No lower state came from starting with parallel or opposed spins."]}, "run_times": {"relaxation_and_ground_state": ["The learned potential PET-OMat, first guess at the structure, which DFT may not use (5 atoms): 12 s on 4 vCPUs (AMD EPYC).", "r²SCAN single point, 8 runs: from 9 s (5 atoms, 432 k-points, light settings) to 31 s (5 atoms, 432 k-points, spin-polarised, light settings) on 4 vCPUs (AMD EPYC), summing to 2.5 min.", "r²SCAN single point, 3 runs (10 atoms, spin-polarised, light settings): from 20 s (216 k-points) to 41 s (288 k-points) on 16 vCPUs (AMD EPYC), summing to 81 s.", "r²SCAN relaxation (5 atoms, 576 k-points, 5 steps): 15 s on 16 vCPUs (AMD EPYC).", "r²SCAN single point with band energies (5 atoms, 576 k-points, bands at 331 k-points): 27 s on 4 vCPUs (AMD EPYC).", "r²SCAN single point with density of states (5 atoms, 288 k-points, 2,304-point k-mesh for the density of states): 19 s on 4 vCPUs (AMD EPYC).", "r²SCAN+SOC single point with density of states (5 atoms, 288 k-points, 2,304-point k-mesh for the density of states): 29 s on 16 vCPUs (AMD EPYC).", "Together these used 47 vCPU-minutes."]}}